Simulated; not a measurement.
{"formula": "La5PtZn4", "space_group": "P4/mmm", "property": "magnetic ground state among collinear orders", "method": {"name": "r²SCAN", "program": "dft", "known_error": "On metals with no moment on V to Ni or in an f shell in our tests, it told rightly whether a magnet has a net moment or is an antiferromagnet in 4 of 7, gave moments to 7 of 18 that have no magnetic order, and made weak magnets' moments several times too large. Its competing phases and elements may have used any of our builds. Put on one zero, their energies agreed within 0.13 meV per atom in nine of ten, but about one magnetic run in fifty ended in another state."}, "notes": ["The moments are spins alone, and a site's is that within a sphere whose radius is about 0.4 of its atom's shortest bond.", "A label such as La1 counts that element's sites, in the structure's order.", "The values with spin–orbit coupling rest on a further run, with no atom moved and the spins started along c. All the others leave it out.", "The polarisation is averaged over about 0.1 eV."], "caution": "Some of these results are doubtful; see the notes after them.", "values": {"magnetic_order": "ferrimagnetic", "kind_of_order_is_decided_in_this_method": false, "net_moment_μB_per_formula_unit": 0.2, "magnetisation_T": 0.009, "site_moments_μB": {"La1": -0.07, "La2": 0.07}, "spin_polarisation_at_fermi_level_percent": 1, "with_spin_orbit": {"net_spin_moment_μB_per_formula_unit": 0.25}, "without_it_on_the_same_k_points": {"net_spin_moment_μB_per_formula_unit": 0.26}, "list_of_orders": [{"order": "weak moments", "energy_meV_per_magnetic_atom": 0}, {"order": "no moments", "energy_meV_per_magnetic_atom": 2.3}]}, "structure": {"cell": {"a": 3.747, "c": 18.58}, "sites": [["La", "1a", 0, 0, 0], ["La", "2g", 0, 0, 0.2019], ["La", "2g", 0, 0, 0.4072], ["Pt", "1d", 0.5, 0.5, 0.5], ["Zn", "2h", 0.5, 0.5, 0.1011], ["Zn", "2h", 0.5, 0.5, 0.2999]], "relaxed_in": "r²SCAN", "starting_structure": "a calculated one from the Alexandria database"}, "ground_state": {"method": "r²SCAN", "program": "dft", "energy_above_hull_meV_per_atom": 32}, "notes_on_the_results": {"notes": ["By their coarse meshes of k-points, the list's energies can be several meV off.", "The magnetic order is undecided, since the lowest states are too close to rank with confidence. The values are for one of them. Spins are opposed in all of the La1–La2 pairs at 3.75 Å and in none of the La1–La1 pairs at 5.30 Å. DFT often gives a metal weak moments that the real one lacks, so this one's may not be real.", "No state is clearly lower than this one, of those found from seven collinear starts. The list's distances and energies, per magnetic atom, are from rougher runs with fewer k-points, on the structure relaxed from parallel spins. With the full k-points, and relaxed only where that promised a gain, the best other state whose large spins aren't parallel, which has no moments, lies 1.6 meV per magnetic atom higher. One rougher run, whose opposed spins are slight within the atomic spheres, ended 0.1 meV per magnetic atom below parallel spins, and isn't counted among the other states. The atoms that count as magnetic here are 3/5 of the La."]}}